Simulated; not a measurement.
{"formula": "InTaO4", "space_group": "P2/c", "property": "Seebeck coefficient against doping and temperature", "of": {"carriers": "electrons"}, "method": {"name": "Boltzmann equation at a constant relaxation time, on HSE06's bands with spin–orbit coupling, as our own script fitted them to its levels and r²SCAN's", "program": "The DFT code and BoltzTraP2 26.3.1", "known_error": "In our only tests with gaps over 1 eV in r²SCAN, on three oxides and TiCoSb, whose gaps reach 2.2 eV, it fell short of all 14 measured coefficients, typically by a third."}, "notes": ["BoltzTraP2 interpolated the bands from 439 k-points that symmetry leaves distinct, and misses further points near the edges by about 2 meV.", "Each mass is that of one parabolic band with as many electrons and the same conductivity or Seebeck coefficient.", "The values without an axis are for grains of all orientations side by side. In so low a symmetry the axes are the conductivity's principal ones, which are found anew at each doping and temperature.", "While one sign of carrier conducts, the coefficient depends on how the relaxation time changes with energy, and not on its length. The second set of values has scattering in proportion to the density of states, which in doped crystals missed measurements by more, nearly always falling short, and sometimes had the wrong sign.", "Doping only moves the Fermi level in the static crystal's bands, which is crude at 10²¹ per cm³. Phonon drag and polarons are left out, and whether the crystal can be so doped or so heated isn't calculated.", "The remaining notes are on the crystal's structure and ground state.", "In a wide-gap oxide of Ti, V, Nb, Ta, Mo or W, the gap in r²SCAN is typically 0 to 15% below the measured edge of absorption, by our tests."], "caution": "Some of these results are doubtful; see the notes after them.", "values": {"net_doping_per_cm3": [1e+18, 1e+19, 1e+20, 1e+21], "seebeck_coefficient_microvolt_per_K": {"300 K": [-570, -373, -185, -62], "600 K": [-671, -473, -280, -128], "900 K": [-742, -544, -348, -176]}, "seebeck_coefficient_with_scattering_by_density_of_states_microvolt_per_K": {"300 K": [-514, -317, -136, -10], "600 K": [-602, -404, -210, -49], "900 K": [-660, -462, -267, -95]}, "seebeck_coefficient_by_axis_microvolt_per_K": {"best conducting": {"300 K": [-569, -372, -183, -63], "600 K": [-669, -471, -278, -134], "900 K": [-745, -547, -352, -185]}, "second": {"300 K": [-570, -373, -186, -47], "600 K": [-658, -460, -265, -91], "900 K": [-708, -510, -313, -130]}, "third": {"300 K": [-574, -377, -192, -83], "600 K": [-702, -504, -313, -164], "900 K": [-780, -582, -387, -206]}}, "conductivity_over_relaxation_time_1e18_per_ohm_m_s": {"300 K": [0.026, 0.26, 2.5, 18], "600 K": [0.022, 0.22, 2.1, 17], "900 K": [0.018, 0.18, 1.8, 16]}, "conductivity_over_relaxation_time_by_axis_1e18_per_ohm_m_s": {"best conducting": {"300 K": [0.04, 0.4, 3.9, 26], "600 K": [0.033, 0.33, 3.2, 26], "900 K": [0.028, 0.28, 2.7, 24]}, "second": {"300 K": [0.026, 0.26, 2.5, 18], "600 K": [0.021, 0.21, 2.0, 15], "900 K": [0.016, 0.16, 1.5, 12]}, "third": {"300 K": [0.012, 0.12, 1.2, 11], "600 K": [0.011, 0.11, 1.1, 11], "900 K": [0.011, 0.11, 1.1, 11]}}, "fermi_level_above_the_conduction_band_bottom_eV": {"300 K": [-0.11, -0.05, 0.02, 0.17], "600 K": [-0.28, -0.16, -0.03, 0.14], "900 K": [-0.47, -0.29, -0.11, 0.1]}, "conductivity_mass_in_electron_masses": {"300 K": [1.1, 1.1, 1.1, 1.5], "600 K": [1.3, 1.3, 1.3, 1.6], "900 K": [1.5, 1.5, 1.6, 1.8]}, "seebeck_mass_in_electron_masses": {"300 K": [1.8, 1.8, 1.8, 2.1], "600 K": [2.0, 2.0, 2.0, 2.5], "900 K": [2.3, 2.3, 2.3, 2.6]}, "highest_power_factor_over_relaxation_time_1e10_W_per_m_K2_s": {"300 K": 9.0, "600 K": 28, "900 K": 49}, "doping_at_that_power_factor_per_cm3": {"300 K": 2e+20, "600 K": 1e+21, "900 K": 1e+21}, "seebeck_coefficient_at_that_power_factor_microvolt_per_K": {"300 K": -149, "600 K": -128, "900 K": -176}, "gap_of_these_bands_eV": 5.32}, "structure": {"cell": {"a": 4.843, "b": 5.799, "c": 5.168, "beta": 91.31}, "sites": [["In", "2e", 0, 0.1772, 0.25], ["Ta", "2f", 0.5, 0.6733, 0.25], ["O", "4g", 0.2404, 0.1202, 0.5994], ["O", "4g", 0.2856, 0.3969, 0.0633]], "relaxed_in": "r²SCAN", "starting_structure": "a measured one from the Crystallography Open Database"}, "ground_state": {"method": "r²SCAN", "program": "dft", "energy_above_hull_meV_per_atom": 0, "magnetic_order": "none"}, "notes_on_the_results": {"notes": ["The bands are r²SCAN's, corrected by a fit to HSE06's own levels at 44 k-points. Near the edges the fit misses a point that is left out of it by about 7 meV, on average.", "The bands have a gap of 5.32 eV, against a gap of 4.26 eV in r²SCAN with spin–orbit coupling.", "Within 0.3 eV of their bottom, the conduction bands have minima at a point near k = (0.14, 0, 0.46) (2 valleys) and at a point near k = (0.27, 0.5, −0.36) (2 valleys, 0.22 eV higher). Here k is in the reciprocal axes of the conventional cell. Valleys with a barrier of under 15 meV between them count as one.", "The highest power factor is sought among the dopings of 10¹⁷ to 10²¹ per cm³ that give the coefficient the carriers' own sign, and leave the Fermi level within 0.5 eV of the gap. At 600 and 900 K it is still rising at one of those limits."]}, "run_times": {"this_property": ["r²SCAN+SOC single point with band energies, 9 runs (12 atoms, 72 k-points): from 9 s (bands at 4 k-points) to 56 s (bands at 86 k-points) on 16 vCPUs, summing to 3.8 min.", "Gaussian-process model of a hybrid's correction to the bands, 3 runs: 4 s each on 4 vCPUs (Intel Xeon), summing to 12 s.", "HSE06+SOC single point with band energies, 2 runs (12 atoms, 36 k-points, light settings): 3.1 min (bands at 12 k-points) and 4.7 min (bands at 18 k-points) on 16 vCPUs (AMD EPYC).", "BoltzTraP2, band interpolation and Boltzmann transport (12 atoms, 13 bands, 439 irreducible k-points): 33 s on 4 vCPUs (Intel Xeon).", "BoltzTraP2, band interpolation and search for valleys (12 atoms, 13 bands, 439 irreducible k-points): 27 s on 4 vCPUs (Intel Xeon).", "Together these used 3.2 vCPU-hours."]}}